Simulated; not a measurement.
{"fragment": "MoCp(CO)", "formula": "MoC6H5O", "abbreviations": {"Cp": "cyclopentadienyl, C5H5"}, "face": "Mo(110)", "about": "Part of a network of reactions for the thermal atomic layer deposition of Mo on itself. The slab was cut from the crystal at rev-vdW-DF2's lattice (a = 3.149 Å), and is 6.7 Å thick, with its lowest 50% of atoms held. In rev-vdW-DF2's tests of this slab with Cl, CO and an adatom, a finer k-mesh than the energies' moved an energy of adsorption by up to 0.03 eV (1.5%), a wider cell (where the site was the same) by 0.02 eV (0.8%), and more held layers by 0.02 eV (0.9%), where the percentages are of those energies' mean size. ", "method": "Plane-wave PAW DFT. rev-vdW-DF2 made the structures and vibrations, from starts that learned potentials proposed, and r²SCAN+rVV10, optB88-vdW and RPBE are single points on those structures. optB88-vdW is close kin to rev-vdW-DF2, so their agreement shows little, and RPBE has no dispersion, so it binds large fragments too weakly. A star marks what is adsorbed. Each fragment is alone in its cell on a clean face, where a film that grows is crowded and rough. Energies are electronic, with no zero-point energy unless they say so. The slab is Mo64, with its lowest 32 atoms held, in a cell of 1.12 nm² by 25 Å, with a dipole correction. Its k-mesh is 2×2 shifted for structures and 3×3 for energies, which are extrapolated from a Gaussian smearing of 0.2 eV. Each energy had a search for lower electronic states. rev-vdW-DF2's also tested for a magnet, and the other methods have spin only where it found one. Free molecules and solids were relaxed in rev-vdW-DF2 too, in cells and meshes of their own, and each method has one cutoff for them and the slab. Atoms count as bonded within 1.22 times the sum of their covalent radii plus 0.1 Å, and hollows of different stacking aren't told apart. Wavenumbers are with the slab held still, so by the reduced mass the stretch of a bond to one of its atoms is too low, by up to about half where that atom is much the lighter.", "search": "The learned potential PET-MAD relaxed 112 starts, which were made by docking it at random sites. It then tried 96 changes to the lowest. Another learned potential relaxed 144 more starts. DFT relaxed 6 of the proposed structures. Its state came from none of those searches' starts, but from a second search or a saddle's descent.", "known_errors": ["Against 9 binding energies of H, O and small molecules on Ru, Rh and Ir, derived from measurements, the mean absolute error was 0.33 eV (29% of the mean size) in rev-vdW-DF2, 0.49 (43%) in r²SCAN+rVV10, 0.33 (29%) in optB88-vdW and 0.29 (25%) in RPBE. In rev-vdW-DF2, all of them were too strong. RPBE's error is mostly that of NH₃ and two alkanes, which it binds too weakly or not at all. In rev-vdW-DF2, 7 differences between them of over 0.2 eV (0.61 on average) were 25% off, and 100% had the right sign. So rev-vdW-DF2 missed our pass mark (0.2 eV and 25%, with differences under 50% off and 85% right in sign). Trends between faces are barely tested. No measured case had a halogen, a precursor or a large ligand, or was on Mo or a compound.", "In all 26 whole reactions that were checked against tabulated enthalpies (of metal halides, carbonyls and RuO₄), all four methods put the way from the gaseous precursor to the film too far uphill, by a mean 1.6 to 1.9 eV a molecule (47% to 57% of the mean size). Their spread doesn't show this error, and how it's shared among the steps is unknown.", "A random 75 early fragments were searched again, about three times as hard and from another seed. In rev-vdW-DF2 that found a state over 0.1 eV lower (3% of a mean formation energy) in 6 of them, by at most 0.8 eV. The larger ones among them had had about 50 to 65 starts on PET-MAD, where later ones have 112."], "first_starts_that_became_something_else_on_PET-MAD": {"Mo(cyclo[CCHCHCHCH])(CO)* + H*": 4, "Mo(Cp)* + CO*": 1}, "formation_energy_eV": {"reaction": "Mo(solid) + 6 CH4(g) + H2O(g) → MoCp(CO)* + 10.5 H2(g)", "rev-vdW-DF2": 4.87, "r²SCAN+rVV10": 5.54, "optB88-vdW": 4.95, "RPBE": 7.32, "range": "2.45 eV, 43% of their mean size (0.67 eV without RPBE)", "signs": "agree"}, "in_rev-vdW-DF2": {"bonded": "Mo to 4 Mo; C to 3 Mo (×2); C to 1 Mo (×2); C to 2 Mo (×2); O to 1 Mo", "bonds_to_the_slab_Å": {"Mo1–Mo(s)": [2.44, 2.48, 2.85, 2.97], "C2–Mo(s)": [2.44, 2.65, 2.67], "C4–Mo(s)": [2.16], "C6–Mo(s)": [2.52, 2.6], "C8–Mo(s)": [2.35, 2.41], "C10–Mo(s)": [2.14], "C12–Mo(s)": [2.14, 2.31, 2.34], "O13–Mo(s)": [2.09]}, "own_bonds_Å": {"C2–C4": 1.46, "C4–C6": 1.47, "C6–C8": 1.51, "Mo1–C10": 2.44, "C2–C10": 1.5, "C8–C10": 1.5, "Mo1–C12": 2.1, "C12–O13": 1.32}, "bader_charge_e": -2.0, "bader_charges_e": {"Mo1": 0.39, "C2": -0.26, "C4": -0.19, "C6": -0.29, "C8": -0.29, "C10": -0.33, "C12": -0.15, "O13": -1.07}, "work_function_eV": {"clean": 4.84, "with_it": 4.13}, "d_band_centre_of_the_bonded_atoms_when_clean_eV": -0.21, "largest_move_of_a_slab_atom_Å": 0.2, "wavenumbers_cm-1": "101 124 133 160 182 199 206 233 280 321 369 389 404 425 552 575 680 684 709 756 797 844 872 893 910 956 979 1001 1115 1151 1173 1193 1259 1263 2573 2906 2979 3031 3095", "poses_and_their_eV_above_it_on_the_structures_mesh": [["Mo to 4 Mo; C to 3 Mo (×2); C to 1 Mo (×2); C to 2 Mo (×2); O to 1 Mo", 0.0], ["Mo to 4 Mo; C to 3 Mo; O to 2 Mo", 0.05], ["Mo to 4 Mo; C to 2 Mo (×2); C to 1 Mo (×3); C to 3 Mo; O to 2 Mo", 0.22], ["Mo to 4 Mo; C to 2 Mo (×2); C to 1 Mo (×2); H to 1 Mo; C to 3 Mo; O to 2 Mo", 0.23]], "structure_Å": "Mo1 0.00 0.00 1.93; C2 1.49 -3.13 2.07; H3 0.53 -3.56 2.41; C4 2.73 -3.87 2.24; H5 2.82 -4.81 2.79; C6 3.83 -2.92 2.05; H7 4.79 -3.12 2.55; C8 3.23 -1.53 2.08; H9 3.73 -0.72 2.63; C10 1.74 -1.67 2.27; H11 1.29 -1.21 3.20; C12 -0.61 1.98 1.60; O13 -0.40 3.16 2.16; Mo(s) -1.94 1.28 0.09; Mo(s) -1.02 -1.27 0.06; Mo(s) 0.91 1.20 0.01; Mo(s) 1.79 -1.32 0.15; Mo(s) -0.09 -3.85 0.04; Mo(s) 2.64 -3.96 0.08; Mo(s) 4.42 -1.36 0.06; Mo(s) -0.10 3.73 0.17"}, "notes_on_the_results": {"doubts": ["It has a ring that lies on the slab, and holds its Mo by only one carbon, so it's well on the way to splitting."]}, "run_times": ["a search for a fragment's poses with the learned potential PET-MAD (77 atoms): 891 s on 16 vCPUs (AMD EPYC).", "relaxations with a learned potential, and not DFT (77 atoms): 20 s on one shared H100.", "rev-vdW-DF2 relaxation of a slab, 7 runs (64 to 77 atoms): 29 to 454 s each on 16 vCPUs (AMD EPYC).", "rev-vdW-DF2 single point on a slab, with a search for lower electronic states, 4 runs (64 to 77 atoms): 20 to 436 s each on 16 vCPUs (AMD EPYC).", "r²SCAN+rVV10 single point on a slab, with a search for lower electronic states, 2 runs (64 to 77 atoms): 166 to 214 s each on 16 vCPUs (AMD EPYC).", "optB88-vdW single point on a slab, with a search for lower electronic states, 2 runs (64 to 77 atoms): 41 to 71 s each on 16 vCPUs (AMD EPYC).", "RPBE single point on a slab, with a search for lower electronic states, 2 runs (64 to 77 atoms): 45 to 73 s each on 16 vCPUs (AMD EPYC).", "rev-vdW-DF2 force constants of an adsorbate by finite differences in the DFT code, 3 runs (77 atoms): 447 to 618 s each on 16 vCPUs (AMD EPYC)."]}